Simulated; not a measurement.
{"formula": "NbIrSi", "space_group": "P2_1/m", "property": "optical response and colour of a metal", "method": {"name": "r²SCAN", "program": "dft", "known_error": "In our tests on 21 metals, its reflectance near 633 nm missed the measured one by 4 percentage points in the median, but by 19 to 28 in copper, TiN and AuAl₂, and in an earlier test by 38 in VN."}, "notes": ["The spectrum is that of independent particles, without local fields or spin–orbit coupling. The free electrons' damping isn't calculated, but taken as 0.1 eV. The transitions between bands are smeared by 0.1 eV, and their lifetimes, which would smooth peaks and dips, are left out.", "A reflectance is a flat surface's at normal incidence, and the colour is that of its mirror reflection in daylight. They and ε are means over polarisations. The film is free-standing and has that mean ε, and the sunlight is AM1.5G. The sphere is far smaller than the wavelength, and a value for a range is a mean over photon energy.", "The lowest plasmon is taken as the first energy at which ε₁ rises through zero with an ε₂ under 2, or under 5 if that zero is sharp. The strongest peak of energy loss can lie far higher. Over 8 eV ε₁ often grazes zero, so the plasmon can be many eV wide, and another zero could have counted. Its energy hasn't been tested against measurement."], "values": {"unscreened_plasma_energy_of_free_electrons_eV": 1.95, "least_unscreened_plasma_energy_over_polarisations_eV": 1.37, "polarisation_of_plasmon_and_onset": "in the direction in which the crystal conducts best", "lowest_plasmon_eV": 22.84, "interband_onset_eV": null, "reflectance_percent": {"450 nm": 52, "550 nm": 55, "633 nm": 56, "650 nm": 56}, "permittivity_at_633_nm": {"ε1": 10, "ε2": 30}, "interband_ε2": {"0.5 eV": 39, "0.75 eV": 27, "1 eV": 26, "1.25 eV": 27, "1.5 eV": 32, "2 eV": 30, "3 eV": 18, "5 eV": 11}, "colour_CIELAB": {"L*": 79, "a*": 0, "b*": 3, "C*": 3}, "sunlight_absorbed_by_an_opaque_piece_percent": 45, "daylight_through_a_10_nm_film_percent": 16, "width_of_hyperbolic_range_eV": 0.0, "absorption_of_a_small_sphere_in_water_um2_per_um3": {"400 to 700 nm": 11, "700 to 1350 nm": 3.0}, "mean_interband_ε2_from_800_to_2500_nm": 28}, "structure": {"cell": {"a": 6.412, "b": 3.8, "c": 10.969, "beta": 90.63}, "sites": [["Nb", "2e", 0.0181, 0.25, 0.2092], ["Nb", "2e", 0.529, 0.25, 0.1159], ["Nb", "2e", 0.6504, 0.25, 0.4234], ["Ir", "2e", 0.0172, 0.25, 0.5923], ["Ir", "2e", 0.1461, 0.25, 0.9587], ["Ir", "2e", 0.6373, 0.25, 0.7073], ["Si", "2e", 0.2361, 0.25, 0.4148], ["Si", "2e", 0.2738, 0.25, 0.7507], ["Si", "2e", 0.7644, 0.25, 0.9159]], "relaxed_in": "r²SCAN", "starting_structure": "a calculated one from the Alexandria database"}, "ground_state": {"method": "r²SCAN", "program": "dft", "energy_above_hull_meV_per_atom": 50, "magnetic_order": "none"}, "notes_on_the_results": {"notes": ["The free electrons' plasma energy is 1.95 eV (2.7 along b, 1.5 at 27° from a and 1.4 at 28° from c). The plasmon is given for light polarised in the direction in which the crystal conducts best. That polarisation's ε₁ first rises through zero at 0.70 eV, but with an ε₂ of 30 that is too damped to count as a plasmon. The lowest zero that is sharp, or has little loss, is the plasmon at 22.84 eV.", "Up to 8 eV, the mean ε₂ of the transitions between bands has a local peak of 32 at 1.6 eV. For light polarised in the direction in which the crystal conducts best, the ε₂ of the transitions between bands is already over 1 at 0.3 eV, the lowest energy that is looked at, so no onset is given. A clear window, in which it stays under 1 just above the plasmon, is looked for only where the plasmon lies under 5 eV.", "At 633 nm, depending on the polarisation, the reflectance runs from 54 to 59%, a contrast of 4 points by the unrounded values.", "The absorption of a small sphere of it in water has no strong, clear peak between 0.5 and 5 eV, but rises to 43 μm² per μm³ by 5 eV. The sphere's plasmon needs ε₁ near −3.5 and a small ε₂.", "From 3.44 eV to 5.45 eV, ε₁ is negative for one polarisation and positive for another, and that is the widest of several such stretches. But to count as hyperbolic it has to be larger in size than ε₂ in both, and no such range is 0.05 eV wide. Within that stretch it comes nearest at 4.04 eV, where ε is −1.8 + 14i at 21° from c and 3.2 + 13i along b.", "The remaining notes are on the crystal's structure and ground state.", "The crystal lies 50 meV per atom above another structure of this formula, a measured one (COD 7222610) in space group Pnma."]}, "run_times": {"this_property": ["r²SCAN single point with independent-particle optics (18 atoms, 224 k-points, 56-point k-mesh for the optics, 246 bands, k·p interpolation between the k-points): 31 s on 16 vCPUs (AMD EPYC)."]}}